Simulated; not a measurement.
{"material": "amorphous Si₀.₇Ta₀.₃O₂.₁₅ on Ge", "family": "amorphous insulators on silicon, germanium and other cubic channels", "design": {"channel": "Ge", "host": "Si", "guest": "Ta", "share": 0.3, "nitrogen": 0}, "what": "one periodic stack of amorphous Si₀.₇Ta₀.₃O₂.₁₅ and Ge(001), with two interfaces", "formula": "Ta12Ge88O102Si28", "method": "A stack is periodic, with two abrupt interfaces on Ge(001), and has no native oxide, interlayer, hydrogen or fixed charge. The insulator has just enough extra anions to take the electrons of the faces' cut bonds. The insulator was melted and quenched between the faces by the learned potential PET-MAD, with every mass set to 25 u, under restraints that keep the channel whole, its back bonds free of anions, the anions apart and the film unpolarised. Then r²SCAN relaxed it for up to about eight steps at one k-point, with the channel's inner planes held, and lined up the two sides by the potentials at their atoms. The insulator's edges are medians over 6 cells of the glass alone, which PET-MAD quenched and r²SCAN relaxed. They are from PBE0 with 1/ε∞ of exact exchange, in one snapshot of PET-MAD's zero-point and 300 K vibrations. The channel's edges are HSE06's at r²SCAN's lattice, with the valence edge raised as spin–orbit coupling raises r²SCAN's. The code is our DFT code, but for the channel's lattice and spin–orbit shift and the glass's ε∞, which are VASP's.", "check_against_measurements": {"summary": "This method failed its check, against internal photoemission from one group on 12 channels and photoemission from seven groups on silicon. Between channels, a change in the insulator's conduction edge over the channel's valence edge was 0.68 eV off (root mean square), where 0.5 was allowed and predicting no change gives 0.70. A change of insulator was 0.69 eV off for electrons, against 0.64, and 0.87 for holes, against 0.92. Without silica, both were about twice as far off as predicting no change. Against internal photoemission, the conduction edges of insulators other than silica lay 0.5 eV too low on silicon, on average, and 0.5 eV too high on germanium. Barriers for holes were 0.7 eV too high on average, and Al₂O₃'s and HfO₂'s on silicon 0.9 to 2.3 eV too high. Nine of the alloy channels weren't compared, SiGe among them. The channel's gap, which the barrier for electrons subtracts, is unchecked, as are the density, the permittivity and the bonds.", "properties": {}}, "caveats": ["The potential feels no long-range field, and it sets where the ions near the interface end up, and so the interface's dipole. Melting eight pairs again in r²SCAN moved their mean barriers by up to 0.7 eV, and the standard errors leave that out.", "A stack has a gap if r²SCAN gives it over 0.3 eV at its one k-point. The others are averaged in, and the mean is unsound if they are the majority.", "By our own rule, a cell is partly crystallised if its cations' strongest Bragg peak is over half a perfect crystal's. Glassy ones have 0.15 to 0.4 of it, and some lie between.", "The hybrid's gaps of these glasses can miss those of real films by about 2 eV either way. Silica's is 9.9 eV against a measured 8.9 (Afanas'ev and Stesmans, 2000)."], "this_stack": {"electron_barrier_ev": 2.863, "hole_barrier_ev": 4.554, "r2scan_gap_at_one_k_point_ev": 0.576}, "mean_of_all_stacks": {"electron_barrier_ev": 2.737, "hole_barrier_ev": 4.68, "percent_with_a_gap": 90.0}, "partly_crystallised": false, "strongest_bragg_peak_of_the_cations": 0.217, "mean_atom_of_the_channel_faces": {"bonds_to_insulator_anions": 2.125, "bonds_to_insulator_cations": 0.0, "bonds_along_the_face": 0.0, "share_with_under_four_bonds": 0.0}, "largest_force_left_ev_angstrom": 0.165, "quench_ps": 13.8, "structure_from_learned_potential": {"lattice_angstrom": [[11.361, 0.0, 0.0], [0.0, 11.361, 0.0], [0.0, 0.0, 32.184]], "sites_fractional": [["Ge", 0.9697, 0.972, 0.4377], ["Ge", 0.2814, 0.2436, 0.4418], ["Ge", 0.9918, 0.4722, 0.4456], ["Ge", 0.261, 0.7703, 0.4405], ["Ge", 0.4836, 0.9573, 0.4403], ["Ge", 0.7692, 0.2785, 0.4433], ["Ge", 0.4812, 0.463, 0.451], ["Ge", 0.7789, 0.7574, 0.4365], ["Ge", 0.1296, 0.3592, 0.4017], ["Ge", 0.3902, 0.1153, 0.3961], ["Ge", 0.1265, 0.8787, 0.3953], ["Ge", 0.3731, 0.6121, 0.4041], ["Ge", 0.6246, 0.381, 0.3993], ["Ge", 0.8643, 0.1229, 0.3985], ["Ge", 0.6269, 0.8589, 0.3959], ["Ge", 0.8926, 0.6165, 0.397], ["Ge", 0.9981, 0.2447, 0.3552], ["Ge", 0.2519, 0.0038, 0.3528], ["Ge", 0.0049, 0.7495, 0.3526], ["Ge", 0.2465, 0.4952, 0.3566], ["Ge", 0.5067, 0.2511, 0.3537], ["Ge", 0.7427, 0.9981, 0.3535], ["Ge", 0.494, 0.7377, 0.3549], ["Ge", 0.7516, 0.5029, 0.3544], ["Ge", 0.125, 0.125, 0.3089], ["Ge", 0.375, 0.375, 0.3089], ["Ge", 0.125, 0.625, 0.3089], ["Ge", 0.375, 0.875, 0.3089], ["Ge", 0.625, 0.125, 0.3089], ["Ge", 0.875, 0.375, 0.3089], ["Ge", 0.625, 0.625, 0.3089], ["Ge", 0.875, 0.875, 0.3089], ["Ge", 0.0, 0.0, 0.2647], ["Ge", 0.25, 0.25, 0.2647], ["Ge", 0.0, 0.5, 0.2647], ["Ge", 0.25, 0.75, 0.2647], ["Ge", 0.5, 0.0, 0.2647], ["Ge", 0.75, 0.25, 0.2647], ["Ge", 0.5, 0.5, 0.2647], ["Ge", 0.75, 0.75, 0.2647], ["Ge", 0.125, 0.375, 0.2206], ["Ge", 0.375, 0.125, 0.2206], ["Ge", 0.125, 0.875, 0.2206], ["Ge", 0.375, 0.625, 0.2206], ["Ge", 0.625, 0.375, 0.2206], ["Ge", 0.875, 0.125, 0.2206], ["Ge", 0.625, 0.875, 0.2206], ["Ge", 0.875, 0.625, 0.2206], ["Ge", 0.0, 0.25, 0.1765], ["Ge", 0.25, 0.0, 0.1765], ["Ge", 0.0, 0.75, 0.1765], ["Ge", 0.25, 0.5, 0.1765], ["Ge", 0.5, 0.25, 0.1765], ["Ge", 0.75, 0.0, 0.1765], ["Ge", 0.5, 0.75, 0.1765], ["Ge", 0.75, 0.5, 0.1765], ["Ge", 0.125, 0.125, 0.1324], ["Ge", 0.375, 0.375, 0.1324], ["Ge", 0.125, 0.625, 0.1324], ["Ge", 0.375, 0.875, 0.1324], ["Ge", 0.625, 0.125, 0.1324], ["Ge", 0.875, 0.375, 0.1324], ["Ge", 0.625, 0.625, 0.1324], ["Ge", 0.875, 0.875, 0.1324], ["Ge", 0.006, 0.9953, 0.0863], ["Ge", 0.2497, 0.2493, 0.0868], ["Ge", 0.9979, 0.5069, 0.0857], ["Ge", 0.2447, 0.7509, 0.0904], ["Ge", 0.5015, 0.0012, 0.0884], ["Ge", 0.7512, 0.2477, 0.087], ["Ge", 0.5076, 0.4875, 0.0893], ["Ge", 0.7488, 0.756, 0.0886], ["Ge", 0.1369, 0.3873, 0.0439], ["Ge", 0.3687, 0.1159, 0.0425], ["Ge", 0.1163, 0.852, 0.0409], ["Ge", 0.382, 0.6266, 0.0548], ["Ge", 0.6237, 0.3624, 0.0397], ["Ge", 0.8862, 0.1304, 0.0432], ["Ge", 0.6479, 0.9001, 0.0445], ["Ge", 0.8661, 0.6353, 0.0403], ["Ge", 0.9857, 0.2968, 0.0024], ["Ge", 0.2747, 0.9536, 0.0018], ["Ge", 0.993, 0.7271, 0.9793], ["Ge", 0.283, 0.5054, 0.0042], ["Ge", 0.5226, 0.1946, 0.9962], ["Ge", 0.8216, 0.9926, 0.9822], ["Ge", 0.5018, 0.7645, 0.0182], ["Ge", 0.6947, 0.5467, 0.0029], ["Ta", 0.8993, 0.4711, 0.9183], ["O", 0.2192, 0.7281, 0.8128], ["O", 0.3402, 0.3304, 0.9006], ["O", 0.4476, 0.1581, 0.5414], ["O", 0.1725, 0.2754, 0.6036], ["Ta", 0.0704, 0.9491, 0.5922], ["O", 0.1289, 0.7799, 0.9426], ["O", 0.1576, 0.5441, 0.7002], ["Si", 0.2441, 0.6912, 0.5893], ["O", 0.7631, 0.521, 0.8781], ["Si", 0.4261, 0.5941, 0.7401], ["O", 0.8783, 0.3023, 0.9029], ["Si", 0.6457, 0.5473, 0.9057], ["O", 0.4207, 0.1221, 0.7227], ["O", 0.1503, 0.9937, 0.5406], ["O", 0.6386, 0.2629, 0.8067], ["O", 0.8287, 0.7415, 0.6267], ["O", 0.3577, 0.713, 0.9209], ["O", 0.8682, 0.8688, 0.4597], ["O", 0.777, 0.7092, 0.5503], ["Si", 0.8966, 0.7168, 0.5785], ["O", 0.5682, 0.0009, 0.4849], ["Si", 0.2815, 0.119, 0.7138], ["Si", 0.9298, 0.186, 0.9254], ["O", 0.6076, 0.9811, 0.7243], ["O", 0.2108, 0.6231, 0.5467], ["O", 0.2133, 0.9996, 0.9504], ["O", 0.373, 0.8643, 0.4618], ["O", 0.9384, 0.8658, 0.581], ["O", 0.7064, 0.7506, 0.6998], ["O", 0.3898, 0.4329, 0.9731], ["O", 0.9549, 0.8995, 0.9613], ["O", 0.8228, 0.1205, 0.9494], ["O", 0.9249, 0.5196, 0.6839], ["O", 0.2413, 0.7593, 0.6839], ["Ta", 0.5935, 0.1301, 0.5201], ["O", 0.5356, 0.4559, 0.906], ["O", 0.8577, 0.1856, 0.7637], ["Si", 0.5524, 0.1007, 0.7046], ["O", 0.6445, 0.1006, 0.5725], ["O", 0.8145, 0.3909, 0.6282], ["O", 0.5929, 0.7514, 0.6279], ["O", 0.2351, 0.9865, 0.7107], ["O", 0.2336, 0.9664, 0.8104], ["O", 0.8208, 0.4152, 0.7926], ["O", 0.0142, 0.1129, 0.5946], ["Si", 0.4731, 0.7647, 0.8966], ["O", 0.9436, 0.6294, 0.9389], ["O", 0.5893, 0.0039, 0.8057], ["O", 0.4918, 0.924, 0.5862], ["O", 0.1583, 0.7363, 0.4792], ["Ta", 0.8956, 0.5612, 0.7992], ["O", 0.779, 0.6371, 0.7686], ["O", 0.0016, 0.0552, 0.8082], ["O", 0.3492, 0.4899, 0.7626], ["O", 0.0949, 0.8846, 0.8691], ["O", 0.7239, 0.5188, 0.9488], ["Ta", 0.1632, 0.1036, 0.805], ["O", 0.7909, 0.1059, 0.8376], ["O", 0.9273, 0.5745, 0.5924], ["O", 0.6893, 0.2357, 0.4891], ["O", 0.4577, 0.1611, 0.8577], ["Si", 0.4441, 0.3742, 0.9316], ["O", 0.8767, 0.3773, 0.4637], ["O", 0.0621, 0.5262, 0.4905], ["O", 0.5686, 0.0528, 0.9771], ["O", 0.9947, 0.7074, 0.5373], ["O", 0.0343, 0.214, 0.9593], ["Ta", 0.1214, 0.8635, 0.6989], ["Si", 0.7985, 0.4665, 0.6699], ["Si", 0.1302, 0.097, 0.5069], ["O", 0.0165, 0.7265, 0.7031], ["O", 0.3986, 0.7135, 0.7674], ["Si", 0.2546, 0.6182, 0.6742], ["O", 0.3821, 0.5773, 0.8347], ["O", 0.3831, 0.3448, 0.4654], ["O", 0.0172, 0.0575, 0.4793], ["Si", 0.0244, 0.5864, 0.7092], ["O", 0.2275, 0.5942, 0.6264], ["O", 0.637, 0.0691, 0.8969], ["Ta", 0.6189, 0.1266, 0.8418], ["O", 0.2438, 0.2021, 0.6759], ["O", 0.2247, 0.1915, 0.8494], ["O", 0.569, 0.5879, 0.7416], ["O", 0.5514, 0.502, 0.4972], ["O", 0.7567, 0.3934, 0.7109], ["O", 0.1868, 0.4536, 0.83], ["O", 0.7098, 0.6624, 0.4724], ["O", 0.0086, 0.5479, 0.7589], ["O", 0.7992, 0.9627, 0.7741], ["Si", 0.7117, 0.7062, 0.6507], ["Si", 0.0552, 0.2409, 0.5764], ["O", 0.3017, 0.0651, 0.6114], ["O", 0.059, 0.9428, 0.6545], ["Ta", 0.0797, 0.9483, 0.9217], ["Si", 0.2224, 0.6753, 0.9283], ["Si", 0.2767, 0.2038, 0.6264], ["O", 0.3788, 0.7276, 0.5954], ["O", 0.6284, 0.7988, 0.7734], ["Si", 0.5073, 0.7811, 0.5889], ["O", 0.385, 0.5905, 0.6924], ["O", 0.9072, 0.4127, 0.9763], ["Si", 0.8625, 0.0744, 0.7962], ["Si", 0.3527, 0.2541, 0.8582], ["O", 0.5517, 0.7051, 0.5484], ["O", 0.2034, 0.5883, 0.9674], ["O", 0.9658, 0.7274, 0.8146], ["Ta", 0.0909, 0.8278, 0.8113], ["O", 0.0969, 0.2205, 0.5286], ["O", 0.9604, 0.3466, 0.5723], ["O", 0.5803, 0.6503, 0.9896], ["O", 0.7545, 0.4754, 0.5522], ["Si", 0.6077, 0.9815, 0.9347], ["O", 0.1755, 0.6205, 0.8854], ["O", 0.2423, 0.1287, 0.477], ["O", 0.0698, 0.4311, 0.9102], ["O", 0.4307, 0.7924, 0.8488], ["O", 0.585, 0.6748, 0.8979], ["O", 0.2147, 0.1727, 0.7562], ["Si", 0.8657, 0.4483, 0.5848], ["Si", 0.3621, 0.7095, 0.816], ["O", 0.5491, 0.0833, 0.6548], ["Ta", 0.7364, 0.297, 0.7584], ["O", 0.3823, 0.3421, 0.8205], ["Si", 0.1025, 0.6479, 0.5144], ["Si", 0.1101, 0.5027, 0.8692], ["O", 0.7226, 0.9078, 0.9509], ["Si", 0.6687, 0.6918, 0.7432], ["O", 0.3848, 0.8458, 0.9916], ["O", 0.7013, 0.5645, 0.6586], ["Ta", 0.4747, 0.0888, 0.601], ["O", 0.4117, 0.2452, 0.6183], ["Si", 0.6582, 0.9352, 0.7676], ["O", 0.1663, 0.8086, 0.5961], ["O", 0.9742, 0.5235, 0.853], ["O", 0.6327, 0.2051, 0.7241], ["O", 1.0, 0.0814, 0.8998], ["O", 0.0726, 0.885, 0.7572], ["O", 0.5117, 0.8868, 0.9181], ["Si", 0.3215, 0.466, 0.8112], ["O", 0.5143, 0.2585, 0.9466], ["Ta", 0.6693, 0.6054, 0.5259]]}, "structure_after_r2scan": {"lattice_angstrom": [[11.361, 0.0, 0.0], [0.0, 11.361, 0.0], [0.0, 0.0, 32.184]], "sites_fractional": [["Ge", 0.9705, 0.9793, 0.4358], ["Ge", 0.2816, 0.2523, 0.4396], ["Ge", 0.9917, 0.4763, 0.4446], ["Ge", 0.2585, 0.7731, 0.439], ["Ge", 0.4801, 0.9621, 0.4383], ["Ge", 0.7683, 0.2814, 0.4431], ["Ge", 0.4813, 0.4712, 0.4486], ["Ge", 0.7804, 0.7644, 0.435], ["Ge", 0.1279, 0.364, 0.4008], ["Ge", 0.3885, 0.1205, 0.3952], ["Ge", 0.126, 0.8823, 0.3947], ["Ge", 0.3706, 0.616, 0.4035], ["Ge", 0.6257, 0.3841, 0.3992], ["Ge", 0.8628, 0.1266, 0.3977], ["Ge", 0.626, 0.8633, 0.3954], ["Ge", 0.892, 0.6205, 0.397], ["Ge", 0.9984, 0.2464, 0.3543], ["Ge", 0.2527, 0.0051, 0.3518], ["Ge", 0.0058, 0.7511, 0.3519], ["Ge", 0.247, 0.4971, 0.3553], ["Ge", 0.5086, 0.2531, 0.3529], ["Ge", 0.7431, 0.9998, 0.3526], ["Ge", 0.4943, 0.7393, 0.3542], ["Ge", 0.7531, 0.5045, 0.3537], ["Ge", 0.125, 0.125, 0.3089], ["Ge", 0.375, 0.375, 0.3089], ["Ge", 0.125, 0.625, 0.3089], ["Ge", 0.375, 0.875, 0.3089], ["Ge", 0.625, 0.125, 0.3089], ["Ge", 0.875, 0.375, 0.3089], ["Ge", 0.625, 0.625, 0.3089], ["Ge", 0.875, 0.875, 0.3089], ["Ge", 0.0, 0.0, 0.2647], ["Ge", 0.25, 0.25, 0.2647], ["Ge", 0.0, 0.5, 0.2647], ["Ge", 0.25, 0.75, 0.2647], ["Ge", 0.5, 0.0, 0.2647], ["Ge", 0.75, 0.25, 0.2647], ["Ge", 0.5, 0.5, 0.2647], ["Ge", 0.75, 0.75, 0.2647], ["Ge", 0.125, 0.375, 0.2206], ["Ge", 0.375, 0.125, 0.2206], ["Ge", 0.125, 0.875, 0.2206], ["Ge", 0.375, 0.625, 0.2206], ["Ge", 0.625, 0.375, 0.2206], ["Ge", 0.875, 0.125, 0.2206], ["Ge", 0.625, 0.875, 0.2206], ["Ge", 0.875, 0.625, 0.2206], ["Ge", 0.0, 0.25, 0.1765], ["Ge", 0.25, 0.0, 0.1765], ["Ge", 0.0, 0.75, 0.1765], ["Ge", 0.25, 0.5, 0.1765], ["Ge", 0.5, 0.25, 0.1765], ["Ge", 0.75, 0.0, 0.1765], ["Ge", 0.5, 0.75, 0.1765], ["Ge", 0.75, 0.5, 0.1765], ["Ge", 0.125, 0.125, 0.1324], ["Ge", 0.375, 0.375, 0.1324], ["Ge", 0.125, 0.625, 0.1324], ["Ge", 0.375, 0.875, 0.1324], ["Ge", 0.625, 0.125, 0.1324], ["Ge", 0.875, 0.375, 0.1324], ["Ge", 0.625, 0.625, 0.1324], ["Ge", 0.875, 0.875, 0.1324], ["Ge", 0.0026, 0.9987, 0.0859], ["Ge", 0.2485, 0.2509, 0.0868], ["Ge", 0.9974, 0.5082, 0.0855], ["Ge", 0.2424, 0.753, 0.0903], ["Ge", 0.5023, 0.0018, 0.0876], ["Ge", 0.7479, 0.2505, 0.0862], ["Ge", 0.5044, 0.4899, 0.0889], ["Ge", 0.7476, 0.7575, 0.0881], ["Ge", 0.1392, 0.3917, 0.0426], ["Ge", 0.3671, 0.1179, 0.0422], ["Ge", 0.116, 0.8571, 0.04], ["Ge", 0.3816, 0.6326, 0.054], ["Ge", 0.6202, 0.3666, 0.0377], ["Ge", 0.8851, 0.1369, 0.0419], ["Ge", 0.6499, 0.902, 0.0428], ["Ge", 0.8636, 0.6361, 0.0391], ["Ge", 0.9853, 0.3038, 0.0018], ["Ge", 0.273, 0.9575, 0.0011], ["Ge", 0.9899, 0.7373, 0.9801], ["Ge", 0.2811, 0.5164, 0.0031], ["Ge", 0.5137, 0.2026, 0.995], ["Ge", 0.809, 0.0047, 0.9825], ["Ge", 0.5012, 0.7699, 0.0169], ["Ge", 0.6912, 0.5515, 0.0015], ["Ta", 0.8975, 0.4809, 0.9181], ["O", 0.2109, 0.7411, 0.8114], ["O", 0.3319, 0.3536, 0.8981], ["O", 0.4349, 0.1662, 0.5395], ["O", 0.1561, 0.2896, 0.6035], ["Ta", 0.0786, 0.9599, 0.5906], ["O", 0.1224, 0.7896, 0.942], ["O", 0.141, 0.5572, 0.702], ["Si", 0.2445, 0.697, 0.5893], ["O", 0.76, 0.5366, 0.8754], ["Si", 0.416, 0.6096, 0.738], ["O", 0.8744, 0.3136, 0.902], ["Si", 0.6427, 0.5559, 0.904], ["O", 0.4055, 0.1313, 0.721], ["O", 0.1473, 0.0046, 0.5374], ["O", 0.6138, 0.2741, 0.8018], ["O", 0.8303, 0.7568, 0.6256], ["O", 0.3502, 0.7231, 0.9192], ["O", 0.8714, 0.8744, 0.458], ["O", 0.7753, 0.7205, 0.5497], ["Si", 0.8964, 0.7248, 0.5774], ["O", 0.559, 0.0077, 0.4842], ["Si", 0.2655, 0.1295, 0.7142], ["Si", 0.922, 0.1959, 0.925], ["O", 0.5971, 0.9977, 0.7222], ["O", 0.212, 0.6298, 0.5464], ["O", 0.2067, 0.0054, 0.9501], ["O", 0.3702, 0.8688, 0.4593], ["O", 0.9502, 0.8704, 0.5791], ["O", 0.7068, 0.7602, 0.6984], ["O", 0.3913, 0.456, 0.9701], ["O", 0.947, 0.9098, 0.9626], ["O", 0.8141, 0.1352, 0.9499], ["O", 0.9108, 0.5336, 0.6832], ["O", 0.223, 0.7725, 0.6861], ["Ta", 0.583, 0.1365, 0.5188], ["O", 0.5395, 0.4563, 0.904], ["O", 0.834, 0.2033, 0.7589], ["Si", 0.5357, 0.1125, 0.7014], ["O", 0.6233, 0.0968, 0.5721], ["O", 0.8046, 0.4009, 0.6273], ["O", 0.5947, 0.7782, 0.626], ["O", 0.2173, 0.9976, 0.7123], ["O", 0.212, 0.9813, 0.8129], ["O", 0.7966, 0.4265, 0.7916], ["O", 0.0088, 0.1201, 0.5918], ["Si", 0.4661, 0.7734, 0.8952], ["O", 0.9402, 0.6389, 0.9395], ["O", 0.5741, 0.0182, 0.8039], ["O", 0.4599, 0.9271, 0.5852], ["O", 0.1573, 0.7427, 0.4788], ["Ta", 0.8753, 0.5683, 0.8016], ["O", 0.7648, 0.6517, 0.7702], ["O", 0.9837, 0.0859, 0.8055], ["O", 0.3426, 0.5029, 0.7605], ["O", 0.0738, 0.8925, 0.8697], ["O", 0.7221, 0.5271, 0.9467], ["Ta", 0.1471, 0.1209, 0.8058], ["O", 0.7732, 0.1301, 0.8347], ["O", 0.9201, 0.5817, 0.5926], ["O", 0.6858, 0.2377, 0.4886], ["O", 0.4411, 0.1744, 0.8572], ["Si", 0.4382, 0.3867, 0.9299], ["O", 0.876, 0.3817, 0.4625], ["O", 0.0668, 0.5302, 0.4888], ["O", 0.5645, 0.0635, 0.9749], ["O", 0.9938, 0.7062, 0.5366], ["O", 0.0296, 0.2222, 0.9577], ["Ta", 0.1026, 0.8756, 0.7006], ["Si", 0.7853, 0.4822, 0.6675], ["Si", 0.1262, 0.1101, 0.5046], ["O", 0.9993, 0.7376, 0.7068], ["O", 0.3893, 0.7273, 0.766], ["Si", 0.2359, 0.6323, 0.6753], ["O", 0.3749, 0.5889, 0.8326], ["O", 0.3856, 0.3511, 0.463], ["O", 0.0145, 0.0718, 0.4763], ["Si", 0.0066, 0.5969, 0.7114], ["O", 0.2056, 0.6103, 0.6275], ["O", 0.6243, 0.0804, 0.8941], ["Ta", 0.6015, 0.1418, 0.8399], ["O", 0.2254, 0.2097, 0.6756], ["O", 0.2092, 0.2111, 0.8497], ["O", 0.5592, 0.605, 0.7378], ["O", 0.548, 0.5168, 0.4949], ["O", 0.736, 0.4147, 0.7086], ["O", 0.1788, 0.4682, 0.8279], ["O", 0.7107, 0.6738, 0.4722], ["O", 0.986, 0.5521, 0.7601], ["O", 0.7857, 0.981, 0.773], ["Si", 0.7104, 0.7238, 0.6485], ["Si", 0.0442, 0.2505, 0.5743], ["O", 0.2724, 0.0726, 0.6094], ["O", 0.0511, 0.9476, 0.6533], ["Ta", 0.0689, 0.9577, 0.9229], ["Si", 0.2154, 0.6854, 0.9277], ["Si", 0.2555, 0.2107, 0.626], ["O", 0.3831, 0.7116, 0.5986], ["O", 0.617, 0.8153, 0.7703], ["Si", 0.4987, 0.7887, 0.5888], ["O", 0.3691, 0.6057, 0.6909], ["O", 0.9063, 0.4208, 0.9755], ["Si", 0.8451, 0.0977, 0.7935], ["Si", 0.3388, 0.2707, 0.8572], ["O", 0.5482, 0.7234, 0.547], ["O", 0.1977, 0.5988, 0.9669], ["O", 0.9554, 0.732, 0.8155], ["Ta", 0.0781, 0.8357, 0.8126], ["O", 0.0913, 0.2323, 0.5271], ["O", 0.9454, 0.3523, 0.57], ["O", 0.5793, 0.6561, 0.9875], ["O", 0.7465, 0.4869, 0.551], ["Si", 0.6017, 0.9922, 0.9325], ["O", 0.1676, 0.6328, 0.8843], ["O", 0.2395, 0.141, 0.4756], ["O", 0.068, 0.4422, 0.9099], ["O", 0.4237, 0.8033, 0.8474], ["O", 0.5754, 0.6798, 0.8956], ["O", 0.2042, 0.1857, 0.7569], ["Si", 0.8559, 0.4576, 0.5836], ["Si", 0.3535, 0.7218, 0.8147], ["O", 0.5271, 0.0875, 0.6521], ["Ta", 0.7121, 0.3133, 0.7545], ["O", 0.3708, 0.3531, 0.818], ["Si", 0.1039, 0.6518, 0.5135], ["Si", 0.1045, 0.5135, 0.8684], ["O", 0.7195, 0.9217, 0.9468], ["Si", 0.661, 0.7066, 0.7417], ["O", 0.3837, 0.8516, 0.9899], ["O", 0.6932, 0.5816, 0.6526], ["Ta", 0.4539, 0.0936, 0.5981], ["O", 0.3911, 0.2474, 0.6168], ["Si", 0.6455, 0.9521, 0.7659], ["O", 0.1816, 0.824, 0.5931], ["O", 0.9672, 0.5274, 0.8529], ["O", 0.6135, 0.2228, 0.7178], ["O", 0.9886, 0.0893, 0.8994], ["O", 0.0536, 0.9001, 0.7598], ["O", 0.5079, 0.8946, 0.9163], ["Si", 0.3133, 0.4786, 0.809], ["O", 0.4913, 0.2628, 0.9452], ["Ta", 0.6647, 0.6195, 0.525]]}, "definitions": "The barrier for holes is the channel's valence edge less the insulator's, and that for electrons is the insulator's conduction edge less the channel's. By our own rule, the glass's valence edge passes over one filled level for every 20 anions, which in oxides usually puts it 0.2 to 0.7 eV under the highest, and with nitrogen can put it further. Its conduction edge passes over up to as many empty levels that are spread over fewer than ten atoms.", "run_times": ["r²SCAN and HSE06 on the channel's crystal in our DFT code (8 atoms): 44 s on 16 vCPUs (Intel Xeon).", "melt, quench and vibrations of the glass with PET-MAD, 6 runs (107 atoms): 2,480 to 3,565 s each on 4 vCPUs (AMD EPYC).", "r²SCAN relaxation of the glass in our DFT code, 6 runs (107 atoms): 156 to 542 s each on 16 vCPUs (Intel Xeon).", "levels of the glass in our DFT code, once with HSE06 and twice with dielectric-dependent PBE0, 6 runs (107 atoms): 221 to 719 s each on 16 vCPUs (AMD EPYC, Intel Xeon).", "melt and quench of the insulator on the channel with PET-MAD, 10 runs (230 atoms): 543 to 1,361 s each on 16 vCPUs (AMD EPYC, Intel Xeon).", "r²SCAN relaxation of the stack in our DFT code, 10 runs (230 atoms): 227 to 600 s each on 16 vCPUs (AMD EPYC, Intel Xeon)."]}